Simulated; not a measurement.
{"formula": "TiMn2C", "space_group": "P4/nmm", "property": "optical response and colour of a metal", "method": {"name": "r²SCAN", "program": "dft", "known_error": "In our tests on 21 metals, its reflectance near 633 nm missed the measured one by 4 percentage points in the median, but by 19 to 28 in copper, TiN and AuAl₂, and in an earlier test by 38 in VN."}, "notes": ["The spectrum is that of independent particles, without local fields or spin–orbit coupling. The free electrons' damping isn't calculated, but taken as 0.1 eV. The transitions between bands are smeared by 0.1 eV, and their lifetimes, which would smooth peaks and dips, are left out.", "A reflectance is a flat surface's at normal incidence, and the colour is that of its mirror reflection in daylight. They and ε are means over polarisations. The film is free-standing and has that mean ε, and the sunlight is AM1.5G. The sphere is far smaller than the wavelength, and a value for a range is a mean over photon energy. The dip is the lowest clear local minimum from 390 to 750 nm, and its place is only rough.", "These are the figures of the magnetic order that is given, and can change much with that order. The plasma energy and colour can be far off if the moments are false.", "The lowest plasmon is taken as the first energy at which ε₁ rises through zero with an ε₂ under 2, or under 5 if that zero is sharp. The strongest peak of energy loss can lie far higher. Over 8 eV ε₁ often grazes zero, so the plasmon can be many eV wide, and another zero could have counted. Its energy hasn't been tested against measurement.", "The remaining notes are on the crystal's structure and ground state.", "r²SCAN can give a metal moments that are too large, or that the real one lacks, and can choose the wrong order.", "r²SCAN's large moments on Mn made several metals' volumes over 5% too large in our tests."], "values": {"unscreened_plasma_energy_of_free_electrons_eV": 3.99, "least_unscreened_plasma_energy_over_polarisations_eV": 0.93, "polarisation_of_plasmon_and_onset": "across c", "lowest_plasmon_eV": 12.54, "interband_onset_eV": null, "reflectance_percent": {"450 nm": 46, "550 nm": 47, "633 nm": 49, "650 nm": 50}, "permittivity_at_633_nm": {"ε1": 7.0, "ε2": 19}, "dip_in_reflectance": {"wavelength_nm": 400, "reflectance_percent": 45}, "interband_ε2": {"0.5 eV": 17, "0.75 eV": 20, "1 eV": 16, "1.25 eV": 17, "1.5 eV": 18, "2 eV": 19, "3 eV": 15, "5 eV": 10}, "colour_CIELAB": {"L*": 74, "a*": 1, "b*": 1, "C*": 2}, "sunlight_absorbed_by_an_opaque_piece_percent": 48, "daylight_through_a_10_nm_film_percent": 24, "width_of_hyperbolic_range_eV": 0.37, "absorption_of_a_small_sphere_in_water_um2_per_um3": {"400 to 700 nm": 12, "700 to 1350 nm": 5.5}, "mean_interband_ε2_from_800_to_2500_nm": 18}, "structure": {"origin_choice": 2, "cell": {"a": 3.069, "c": 10.261}, "sites": [["Ti", "2c", 0.25, 0.25, 0.099], ["Mn", "2c", 0.25, 0.25, 0.4226], ["Mn", "2c", 0.25, 0.25, 0.7021], ["C", "2c", 0.25, 0.25, 0.8942]], "relaxed_in": "r²SCAN", "starting_structure": "a calculated one from the Alexandria database"}, "ground_state": {"method": "r²SCAN", "program": "dft", "energy_above_hull_meV_per_atom": 16, "magnetic_order": "ferrimagnetic", "kind_of_order_is_decided_in_this_method": false}, "notes_on_the_results": {"notes": ["The free electrons' plasma energy is 3.99 eV (4.8 across c and 0.9 along c). The plasmon is given for light polarised across c, where the crystal conducts best. That polarisation's ε₁ first rises through zero at 1.15 eV, but with an ε₂ of 16 that is too damped to count as a plasmon. The lowest zero that is sharp, or has little loss, is the plasmon at 12.54 eV.", "Up to 8 eV, the mean ε₂ of the transitions between bands has local peaks of 20 at 0.8 eV and 22 at 1.7 eV. For light polarised across c, the ε₂ of the transitions between bands is already over 1 at 0.3 eV, the lowest energy that is looked at, so no onset is given. A clear window, in which it stays under 1 just above the plasmon, is looked for only where the plasmon lies under 5 eV.", "At 633 nm, depending on the polarisation, it reflects 48% across c and 53% along c, a contrast of 5 points.", "The absorption of a small sphere of it in water has no strong, clear peak between 0.5 and 5 eV, but rises to 52 μm² per μm³ by 5 eV. The sphere's plasmon needs ε₁ near −3.5 and a small ε₂.", "From 0.3 eV, the lowest energy that is looked at, to 0.67 eV the crystal is hyperbolic: ε₁ is negative for one polarisation and positive for another, and in both larger in size than ε₂. The loss matters least at 0.37 eV, where ε is −136 + 60i across c and 30 + 13i along c. Its upper end is set by the negative ε₁, and just beyond it ε is −27 + 28i across c."]}, "run_times": {"this_property": ["r²SCAN single point with independent-particle optics (8 atoms, 864 k-points, 432-point k-mesh for the optics, 110 bands, k·p interpolation between the k-points, spin-polarised): 2.1 min on 4 vCPUs (AMD EPYC)."]}}